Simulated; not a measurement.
{"material": "amorphous Sc₀.₉La₀.₁O₁.₅ on GaN", "family": "amorphous insulators on GaN and silicon carbide", "design": {"channel": "GaN", "host": "Sc", "guest": "La", "share": 0.1, "nitrogen": 0}, "what": "one cell of amorphous Sc₀.₉La₀.₁O₁.₅", "formula": "La4Sc38O63", "method": "Quenched from the melt with the learned potential PET-MAD, which also gave the vibrations, and relaxed with its cell in r²SCAN (our DFT code). The gap with vibrations is from one snapshot, so its difference from the gap at rest is noisy. A gap is at Γ. It passes over one filled level for every 20 anions, and up to as many empty ones that are spread over fewer than ten atoms. Our DFT code is version 0.2.0, and VASP is version 6.6.1, in our patched build r10. PET-MAD gives forces in two ways, as the gradient of its energy and by a quicker direct prediction, which needn't agree with it. This cell was quenched with the gradient, and the glasses in the method's own check against measurements with the direct forces. The optical permittivity is from r²SCAN in VASP.", "check_against_measurements": {"summary": "Barriers for holes were compared with 18 photoemission values from three groups, mostly of simple oxides on GaN. A change of insulator within one group's values was 0.63 eV off, against 1.03 eV for predicting no change, but among the metal oxides alone it was hardly better than predicting no change. Barriers for electrons failed the same check (1.6 eV off, no better than no change), and oxynitrides, the interface's own dipole and the other properties are unchecked.", "properties": {"barrier for holes": {"bar": "missed, with an error in a change of 0.63 eV, where 0.5 was allowed and predicting no change gives 1.03", "least_change_taken_as_resolved": "0.65 eV"}}, "failed": {"barrier for electrons": "an error in a change of 1.63 eV, against a bar of 0.50 and 1.60 for predicting no change"}}, "known_limit": "Against 12 measured cases on GaN and SiC, ten of this method's conduction edges were within about 0.8 eV, as often high as low. MgO's was about 3 eV too low, and that of an oxide of Al and Ti 1.5 eV too high. So a change in the barrier for electrons between insulators was no better than predicting none.", "caveats": ["By our own rule, a cell is partly crystallised if its cations' strongest Bragg peak is over half a perfect crystal's. Glassy ones have 0.15 to 0.4 of it, and some lie between.", "The hybrid's gaps of these glasses can miss those of real films by about 2 eV either way. Silica's is 9.9 eV against a measured 8.9 (Afanas'ev and Stesmans, 2000), and MgO's barriers on GaN are 2.3 eV for holes and 0.1 for electrons, against a measured 1.2 and 2.8 (Supardan and colleagues, 2019)."], "quench_ps": 13.8, "partly_crystallised": false, "density_g_cm3": 3.997, "optical_permittivity_zz": 4.275, "gap_ev": {"r2scan": 4.169, "hse06": 5.355, "dielectric_dependent_pbe0": 5.958, "dielectric_dependent_pbe0_with_vibrations": 5.809}, "cations": {"La": {"anions_around": 7.5, "median_bond_angstrom": 2.522}, "Sc": {"anions_around": 5.684, "median_bond_angstrom": 2.107}}, "largest_force_left_ev_angstrom": 0.04, "structure_from_learned_potential": {"lattice_angstrom": [[11.072, 0.0, 0.0], [0.0, 11.072, 0.0], [0.0, 0.0, 11.072]], "sites_fractional": [["O", 0.3764, 0.6286, 0.4781], ["La", 0.9463, 0.6849, 0.7083], ["Sc", 0.3183, 0.1365, 0.7388], ["Sc", 0.7824, 0.691, 0.162], ["Sc", 0.5313, 0.4031, 0.9482], ["Sc", 0.093, 0.3619, 0.6749], ["O", 0.2201, 0.1978, 0.4154], ["O", 0.2163, 0.332, 0.071], ["O", 0.3749, 0.6712, 0.1985], ["O", 0.8187, 0.5186, 0.5219], ["O", 0.3181, 0.9703, 0.8283], ["O", 0.9683, 0.2608, 0.7682], ["Sc", 0.2297, 0.8856, 0.6822], ["Sc", 0.4808, 0.7307, 0.3632], ["O", 0.0852, 0.5213, 0.5779], ["Sc", 0.3159, 0.4786, 0.1371], ["La", 0.715, 0.8995, 0.6153], ["Sc", 0.464, 0.01, 0.5115], ["La", 0.3878, 0.3347, 0.4775], ["Sc", 0.6207, 0.4529, 0.2292], ["O", 0.8762, 0.7695, 0.5296], ["O", 0.6124, 0.729, 0.5057], ["O", 0.8704, 0.5757, 0.2852], ["O", 0.2951, 0.0851, 0.1668], ["O", 0.0499, 0.1775, 0.1974], ["Sc", 0.1326, 0.082, 0.5157], ["Sc", 0.5993, 0.1822, 0.798], ["O", 0.7464, 0.7481, 0.7827], ["O", 0.608, 0.0934, 0.1904], ["Sc", 0.0654, 0.2218, 0.0215], ["O", 0.441, 0.939, 0.0415], ["O", 0.2268, 0.81, 0.0273], ["Sc", 0.7645, 0.885, 0.9286], ["O", 0.2582, 0.2972, 0.6779], ["O", 0.6549, 0.006, 0.4387], ["Sc", 0.4842, 0.9068, 0.846], ["O", 0.5046, 0.8771, 0.6666], ["Sc", 0.4469, 0.0103, 0.2336], ["Sc", 0.987, 0.0536, 0.8277], ["O", 0.9918, 0.3748, 0.3172], ["O", 0.8219, 0.8068, 0.3071], ["O", 0.4894, 0.4174, 0.1221], ["O", 0.0167, 0.0089, 0.391], ["Sc", 0.194, 0.7185, 0.2001], ["Sc", 0.7364, 0.6103, 0.9133], ["O", 0.8458, 0.0417, 0.7015], ["O", 0.441, 0.2618, 0.8633], ["O", 0.297, 0.0232, 0.584], ["O", 0.1082, 0.6595, 0.3682], ["Sc", 0.0017, 0.8234, 0.3995], ["Sc", 0.9858, 0.5173, 0.4177], ["O", 0.1224, 0.814, 0.5526], ["O", 0.0533, 0.8393, 0.2051], ["O", 0.6045, 0.523, 0.8427], ["Sc", 0.2248, 0.2355, 0.2435], ["Sc", 0.4895, 0.7697, 0.0801], ["O", 0.6416, 0.0065, 0.8612], ["Sc", 0.9789, 0.006, 0.1862], ["Sc", 0.6497, 0.1885, 0.3506], ["O", 0.7474, 0.3073, 0.2091], ["O", 0.1975, 0.1701, 0.8975], ["O", 0.5914, 0.3629, 0.3893], ["Sc", 0.838, 0.3318, 0.8755], ["O", 0.8784, 0.5165, 0.8348], ["O", 0.9081, 0.6829, 0.0266], ["O", 0.8302, 0.0985, 0.2649], ["O", 0.6745, 0.2725, 0.9529], ["O", 0.7274, 0.2917, 0.7133], ["O", 0.0182, 0.2296, 0.5379], ["O", 0.7359, 0.5183, 0.0859], ["Sc", 0.8625, 0.1977, 0.6296], ["Sc", 0.7557, 0.6641, 0.4236], ["Sc", 0.6859, 0.3941, 0.5512], ["Sc", 0.7139, 0.9465, 0.2683], ["O", 0.1311, 0.4465, 0.8344], ["O", 0.4457, 0.7379, 0.8957], ["O", 0.2829, 0.7005, 0.7081], ["O", 0.3579, 0.5011, 0.9402], ["O", 0.3997, 0.8969, 0.3816], ["O", 0.1583, 0.5841, 0.0896], ["O", 0.5274, 0.4463, 0.6057], ["O", 0.4683, 0.1458, 0.3841], ["O", 0.1084, 0.0255, 0.7006], ["Sc", 0.8792, 0.4254, 0.1782], ["Sc", 0.2631, 0.9996, 0.0078], ["La", 0.4992, 0.6413, 0.6749], ["Sc", 0.0291, 0.5389, 0.9566], ["O", 0.6676, 0.753, 0.0208], ["O", 0.3042, 0.3954, 0.2952], ["O", 0.9356, 0.8814, 0.8597], ["O", 0.7847, 0.2422, 0.4703], ["O", 0.0713, 0.007, 0.016], ["O", 0.9597, 0.3811, 0.0242], ["Sc", 0.2706, 0.346, 0.8903], ["Sc", 0.2111, 0.6535, 0.5308], ["O", 0.8918, 0.1634, 0.9665], ["O", 0.6297, 0.6242, 0.2871], ["Sc", 0.0385, 0.8158, 0.9979], ["Sc", 0.9431, 0.2077, 0.3641], ["Sc", 0.2741, 0.6663, 0.897], ["Sc", 0.7469, 0.1563, 0.0882], ["O", 0.0912, 0.6931, 0.8656], ["O", 0.8141, 0.9522, 0.0918], ["O", 0.4922, 0.1346, 0.6613], ["O", 0.5647, 0.85, 0.2288]]}, "structure_after_r2scan": {"lattice_angstrom": [[11.23, -0.129, 0.023], [-0.129, 11.049, 0.077], [0.023, 0.077, 10.957]], "sites_fractional": [["O", 0.374, 0.6212, 0.4804], ["La", 0.9445, 0.6888, 0.7057], ["Sc", 0.3205, 0.1392, 0.7377], ["Sc", 0.7863, 0.6949, 0.1604], ["Sc", 0.5296, 0.4019, 0.9473], ["Sc", 0.0949, 0.3598, 0.673], ["O", 0.223, 0.1955, 0.418], ["O", 0.2173, 0.3332, 0.0711], ["O", 0.3737, 0.6712, 0.1962], ["O", 0.8195, 0.5201, 0.524], ["O", 0.3169, 0.973, 0.8291], ["O", 0.9675, 0.2614, 0.7686], ["Sc", 0.2223, 0.8843, 0.6878], ["Sc", 0.4809, 0.726, 0.3649], ["O", 0.0832, 0.5206, 0.5778], ["Sc", 0.3184, 0.4804, 0.1359], ["La", 0.7127, 0.8987, 0.6141], ["Sc", 0.4609, 0.0074, 0.5131], ["La", 0.3932, 0.3355, 0.4779], ["Sc", 0.6214, 0.453, 0.2284], ["O", 0.8738, 0.7715, 0.5277], ["O", 0.6109, 0.725, 0.5068], ["O", 0.8682, 0.5782, 0.287], ["O", 0.2989, 0.0844, 0.1666], ["O", 0.0546, 0.1768, 0.1999], ["Sc", 0.132, 0.0784, 0.5161], ["Sc", 0.5976, 0.1835, 0.7979], ["O", 0.748, 0.7503, 0.7815], ["O", 0.6103, 0.0905, 0.1899], ["Sc", 0.0668, 0.227, 0.0232], ["O", 0.4386, 0.936, 0.0436], ["O", 0.2224, 0.8138, 0.0271], ["Sc", 0.7634, 0.8908, 0.9234], ["O", 0.2594, 0.3003, 0.6769], ["O", 0.6528, 0.0058, 0.4382], ["Sc", 0.4797, 0.9092, 0.8472], ["O", 0.5067, 0.8795, 0.6662], ["Sc", 0.4487, 0.0077, 0.2326], ["Sc", 0.9882, 0.0561, 0.831], ["O", 0.9859, 0.3766, 0.3162], ["O", 0.8209, 0.8083, 0.3068], ["O", 0.4897, 0.4217, 0.1215], ["O", 0.0171, 0.0073, 0.3888], ["Sc", 0.1943, 0.7193, 0.197], ["Sc", 0.738, 0.6108, 0.913], ["O", 0.8412, 0.0414, 0.7099], ["O", 0.4393, 0.2596, 0.8626], ["O", 0.295, 0.0198, 0.5859], ["O", 0.1089, 0.6601, 0.3664], ["Sc", 0.0025, 0.8222, 0.3974], ["Sc", 0.9832, 0.518, 0.4177], ["O", 0.1182, 0.8114, 0.5546], ["O", 0.0513, 0.8378, 0.2033], ["O", 0.6046, 0.5257, 0.8439], ["Sc", 0.2301, 0.232, 0.2439], ["Sc", 0.4951, 0.7679, 0.0816], ["O", 0.6362, 0.0093, 0.8632], ["Sc", 0.9768, 0.0055, 0.1843], ["Sc", 0.6507, 0.1872, 0.3514], ["O", 0.7448, 0.3072, 0.2075], ["O", 0.195, 0.1722, 0.8959], ["O", 0.5953, 0.3608, 0.3913], ["Sc", 0.8389, 0.3321, 0.875], ["O", 0.8785, 0.5168, 0.8354], ["O", 0.9136, 0.677, 0.0298], ["O", 0.8314, 0.0987, 0.2629], ["O", 0.6736, 0.2744, 0.9522], ["O", 0.7299, 0.2903, 0.7133], ["O", 0.0189, 0.225, 0.5381], ["O", 0.7359, 0.5199, 0.0866], ["Sc", 0.8627, 0.1964, 0.6309], ["Sc", 0.7541, 0.6635, 0.4241], ["Sc", 0.6883, 0.3927, 0.5533], ["Sc", 0.7133, 0.9459, 0.2684], ["O", 0.1321, 0.4451, 0.8339], ["O", 0.4436, 0.7387, 0.8986], ["O", 0.2832, 0.7031, 0.7081], ["O", 0.3603, 0.5012, 0.936], ["O", 0.4001, 0.8913, 0.3824], ["O", 0.1652, 0.586, 0.0807], ["O", 0.5328, 0.4461, 0.6074], ["O", 0.4696, 0.1431, 0.3819], ["O", 0.1048, 0.0228, 0.7019], ["Sc", 0.8755, 0.4291, 0.1774], ["Sc", 0.2614, 0.0007, 0.0092], ["La", 0.4961, 0.6392, 0.6783], ["Sc", 0.0315, 0.5388, 0.9531], ["O", 0.6712, 0.7532, 0.0192], ["O", 0.3081, 0.394, 0.2943], ["O", 0.9351, 0.8816, 0.8618], ["O", 0.7869, 0.2409, 0.4699], ["O", 0.0704, 0.0087, 0.0156], ["O", 0.9598, 0.3826, 0.0259], ["Sc", 0.2716, 0.3472, 0.887], ["Sc", 0.2106, 0.653, 0.5318], ["O", 0.8919, 0.1649, 0.9706], ["O", 0.6292, 0.6245, 0.2858], ["Sc", 0.037, 0.8158, 0.9975], ["Sc", 0.9447, 0.2058, 0.3638], ["Sc", 0.2727, 0.6666, 0.9001], ["Sc", 0.7458, 0.1587, 0.0876], ["O", 0.093, 0.698, 0.861], ["O", 0.8139, 0.9481, 0.0912], ["O", 0.4902, 0.1388, 0.6586], ["O", 0.565, 0.8491, 0.2305]]}, "run_times": ["r²SCAN and HSE06 on the channel's crystal in our DFT code (4 atoms): 11 s on 16 vCPUs (Intel Xeon).", "melt and quench of the insulator on the channel with PET-MAD, 10 runs (287 atoms): 1,074 to 1,671 s each on 16 vCPUs (AMD EPYC, Intel Xeon).", "r²SCAN relaxation of the stack in our DFT code, 10 runs (377 atoms): 368 to 923 s each on 16 vCPUs (Intel Xeon).", "melt, quench and vibrations of the glass with PET-MAD, on its energy's gradient, 6 runs (105 atoms): 2,249 to 2,379 s each on 4 vCPUs (Intel Xeon).", "r²SCAN relaxation of the glass in our DFT code, 6 runs (105 atoms): 105 to 417 s each on 16 vCPUs (AMD EPYC, Intel Xeon).", "levels of the glass in our DFT code, once with HSE06 and twice with dielectric-dependent PBE0, 6 runs (105 atoms): 243 to 606 s each on 16 vCPUs (AMD EPYC, Intel Xeon)."]}